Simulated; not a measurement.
{"formula": "Tl2CeYS4", "space_group": "P2/m", "property": "band gap", "method": {"name": "HSE06, without phonons or spin–orbit coupling", "program": "dft", "known_error": "We have no test on such magnets, and in our tests on 44 magnetic insulators of 3d metals HSE06 missed the measured gap by 0.7 eV on average."}, "notes": ["The least direct gap is taken within one spin.", "Spin–orbit coupling, which is left out, splits a partly filled f shell, and may change this gap markedly.", "Coordinates of k are in the reciprocal axes of the conventional cell.", "The remaining notes are on the crystal's structure and ground state.", "r²SCAN leaves the 4f electron of trivalent Ce at the Fermi level, which can make an insulator a metal. A partly filled 4f shell has several states in r²SCAN, and a calculation can end in one that is up to 0.1 eV per atom above the lowest.", "r²SCAN+rVV10 can choose the wrong magnetic order, or give one to a crystal that really has none."], "caution": "The crystal's structure or ground state is in some doubt; see the notes after the results.", "values": {"band_gap_eV": 2.24, "gap_type": "indirect", "valence_top_at": "zone-boundary point k = (0, 0, 0.5)", "conduction_bottom_at": "zone-boundary point k = (0.5, 0.5, −0.5)", "least_direct_gap_eV": 2.49, "least_direct_gap_at": "zone-boundary point k = (0, 0, 0.5)", "band_gap_with_spin_orbit_eV": null}, "structure": {"cell": {"a": 7.099, "b": 4.091, "c": 7.785, "beta": 107.59}, "sites": [["Tl", "1a", 0, 0, 0], ["Tl", "1e", 0.5, 0.5, 0], ["Ce", "1f", 0, 0.5, 0.5], ["Y", "1g", 0.5, 0, 0.5], ["S", "2m", 0.2443, 0, 0.7049], ["S", "2n", 0.2748, 0.5, 0.2986]], "relaxed_in": "r²SCAN+rVV10", "starting_structure": "a calculated one from the Alexandria database"}, "ground_state": {"method": "r²SCAN+rVV10", "program": "dft", "energy_above_hull_meV_per_atom": 6, "band_gap_eV": 0.8, "band_gap_with_spin_orbit_eV": 0.67, "magnetic_order": "ferromagnetic", "kind_of_order_is_decided_in_this_method": false}, "notes_on_the_results": {"notes": ["Both edges belong to the minority spin.", "HSE06 with spin–orbit coupling isn't set up here for magnets. The change that the coupling makes in r²SCAN+rVV10 would leave a gap of 2.11 eV, but what it does to this partly filled shell there needn't hold in HSE06.", "The remaining notes are on the crystal's structure and ground state.", "The magnetic order is undecided, since the states that were compared may fill their orbitals differently."]}, "run_times": {"this_property": ["HSE06 single point with band energies (8 atoms, 45 k-points, bands at 10 k-points, spin-polarised): 5.0 min on 16 vCPUs (Intel Xeon)."]}}